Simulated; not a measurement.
{"material": "A free film of monoclinic (P2₁/c) ZrO2 with (011) faces, 8 layers of cations thick, at its crystal's own lattice, with 3 × (O added as a peroxide) on each face of the cell", "series": ["A free film of monoclinic (P2₁/c) ZrO2 with (011) faces, 8 layers of cations thick, at its crystal's own lattice, with both faces ended alike. What changes is the ending.", "A free film of a compound in the phase monoclinic (P2₁/c) with (011) faces, 8 layers of cations thick, at its crystal's own lattice, with 3 × (O added as a peroxide) on each face of the cell. What changes is the compound.", "A free film of monoclinic (P2₁/c) ZrO2 with (011) faces, 8 layers of cations thick, at its crystal's own lattice, with n × (O added as a peroxide) on each face of the cell. What changes is the number n.", "A free film of ZrO2 with faces that come from the fluorite cube's {110}, 8 layers of cations thick, at its crystal's own lattice, with 3 × (O added as a peroxide) on each face of the cell. What changes is the phase and its face."], "method": "Plane-wave PAW DFT in VASP 6.6.1, with static nuclei and a 600 eV cutoff, on a neutral periodic film of Zr16O38 with 14 Å of vacuum and a dipole correction. It was cut from the crystal's r²SCAN+rVV10 structure (indexed on a cell of 5.130, 5.234 and 5.291 Å at 90.0°, 99.1° and 90.0°), with a face of 5.130 × 7.442 Å at 83.5°. Energies are on a 3×1 k-mesh that is shifted off Γ. Levels are on a 2×2 one with Γ, which can miss a band's edge, and so are HSE06's energies, as differences from r²SCAN+rVV10's. One-shot HSE06 is HSE06's energy and levels on r²SCAN+rVV10's orbitals, without self-consistency. There is no vibrational energy, substrate or electrode. The learned potential PET-MAD, with an electrostatic term of ours, relaxed 429 arrangements of a face on 1 cut of the crystal, with the inside held, and then 48 whole films. It also relaxed 7 starts made from the forms that like films take at another thickness or strain, in a smaller cell or in a like compound. With steps from PET-MAD, r²SCAN+rVV10 relaxed 4 structures, and this is the lowest that keeps the phase. The others ended +0.00, +0.10 and +0.20 eV from it. No larger cell was searched, and no other phase unless this film or a like one fell into it. Every atom was free, with no symmetry. The other functionals' values are single points on that structure and on its crystal's. By our own marks, a film keeps its phase if at most a twentieth of its middle layers' bonds break, as few are new, and as vectors they lie within 0.42 Å of the crystal's on average. A bond that moves by over 1.2 Å counts as broken.", "known_errors": ["We have no measured energy for this sort of ending.", "The crystals' ionisation energies in HSE06, one-shot or self-consistent, against 9 from photoemission on oxides and GaN: 7% off on average (our mark is 10%), and 3 are too large in size; the changes between them are 71% off (mark 50%), and 24 of 27 go the right way. This missed our marks.", "A search with twice the effort, from another seed, found a lower form, by over 0.02 J/m², in 3 of 34 films with an ending or moved ions that keep their phase. The largest gain was 0.09 J/m², or 8% of their mean surface energy.", "The records give the forms so found, but a film with no such start may have missed as much.", "In PBEsol, Quantum ESPRESSO's energies for each area differ from VASP's by 1.1% on average, in 82 of our bare films.", "On average over the 319 of our bare ZrO2 films that had both, one-shot HSE06 differs from self-consistent HSE06 by 0.2% in the energy for each area, +0.05 eV (+0.6%) in the ionisation energy and +0.12 eV (+2.4%) in the gap."], "thickness_at_the_crystal's_density_nm": 1.48, "r²SCAN+rVV10_phase": "Of the 78 bonds that its middle has as cut, it has broken 0, and it has made 0 new. As vectors they lie 0.09 Å from the crystal's. The coordination there is 6.7. So it keeps its phase.", "energies": {"about": "The film's energy over that of its crystal and the gases, for the area of its two faces, so it's their mean. The cell takes up 3 O2, as free molecules at 0 K.", "surface_energy_J_per_m2": {"r²SCAN+rVV10": 2.291, "r²SCAN": 2.22, "PBEsol": 1.889, "LDA": 1.714, "one-shot HSE06": 2.334, "spread_as_percent_of_the_main_value": 27}, "the_compound's_usual_phase": "monoclinic (P2₁/c)", "the_film's_energy_over_that_phase's_crystal_and_the_gases_meV_per_cation": {"r²SCAN+rVV10": 677.9, "r²SCAN": 657.0, "PBEsol": 558.9, "LDA": 507.1, "one-shot HSE06": 690.8}, "coverage": "7.91 × (O added as a peroxide) per nm²", "energy_of_the_change_from_the_bare_film_eV": {"for": "each (O added as a peroxide)", "r²SCAN+rVV10": 0.386, "r²SCAN": 0.498, "PBEsol": 0.314, "LDA": 0.019, "one-shot HSE06": 0.669, "methods_agree_on_the_sign": "too close to tell"}}, "r²SCAN+rVV10_stress": {"about": "The film's stress beyond its crystal's, as the mean of its two faces. It's positive where a face would shrink, and x is along the cell's first axis.", "surface_stress_N_per_m": {"xx": -1.67, "yy": 1.52, "xy": 0.31}}, "levels_eV": {"the_top's_vacuum_over_the_bottom's": {"r²SCAN+rVV10": 0.01, "r²SCAN": 0.01, "PBEsol": 0.01, "LDA": 0.01}, "about_the_edges": "Against the vacuum beside each face. The film's own edges are its last filled and first empty levels, wherever in the film they lie. The crystal's edges are those of the bulk, placed by the mean potential at the middle layers' cations, so they leave out surface states and confinement.", "the_film's_own_edges": {"r²SCAN+rVV10": {"top": {"ionisation_energy": 7.09, "electron_affinity": 3.41}, "bottom": {"ionisation_energy": 7.08, "electron_affinity": 3.4}, "gap": 3.68}, "one-shot HSE06": {"top": {"ionisation_energy": 7.92, "electron_affinity": 2.97}, "bottom": {"ionisation_energy": 7.92, "electron_affinity": 2.96}, "gap": 4.96}}, "the_crystal's_edges": {"r²SCAN+rVV10": {"top": {"ionisation_energy": 7.67, "electron_affinity": 3.52}, "bottom": {"ionisation_energy": 7.66, "electron_affinity": 3.51}, "gap": 4.15}, "one-shot HSE06": {"top": {"ionisation_energy": 8.4, "electron_affinity": 3.09}, "bottom": {"ionisation_energy": 8.39, "electron_affinity": 3.08}, "gap": 5.31}}, "change_in_the_crystal's_ionisation_energy_from_the_bare_film_as_the_faces'_mean": {"r²SCAN+rVV10": 1.37, "one-shot HSE06": 1.37, "methods_agree_on_the_sign": "yes"}, "a_triplet's_energy_over_this_state_in_r²SCAN+rVV10": "about 4.1. "}, "r²SCAN+rVV10_structure": {"about": "Coordinations are Hoppe's effective ones, with their weighted bond lengths. An anion's charge is Bader's, with its hydrogens'. A face's anions are those down to 1.2 Å under its outer layer of cations.", "space_group_within_0.05_A": "P-1", "its_cut_leaves_two_like_faces": true, "the_crystal": {"coordination": 6.7, "bond_A": 2.143, "bader_charge_e": 2.67, "anions": ["4 O on 3 cations at 2.10 Å, -1.31 e", "4 O on 4 cations at 2.21 Å, -1.36 e"]}, "layers_of_cations_from_the_top": {"coordination": [7.3, 7.1, 6.7, 6.6, 6.6, 6.7, 7.1, 7.3], "bond_A": [2.157, 2.156, 2.15, 2.14, 2.14, 2.15, 2.156, 2.157], "bader_charge_e": [2.61, 2.64, 2.68, 2.67, 2.67, 2.68, 2.64, 2.61]}, "spacings_between_them_A": [1.504, 2.138, 1.592, 2.135, 1.592, 2.139, 1.503], "their_changes_from_the_crystal's_percent": [-3.1, -0.4, 2.6, -0.5, 2.6, -0.3, -3.1], "each_face's_anions_and_any_foreign_ones_inside": {"top": ["2 O on 3 cations at 2.13 Å, -1.30 e", "5 O of a peroxide on 2 cations at 2.19 Å, -0.65 e", "1 O of a peroxide on 3 cations at 2.19 Å, -0.73 e"], "bottom": ["2 O on 3 cations at 2.13 Å, -1.30 e", "5 O of a peroxide on 2 cations at 2.19 Å, -0.65 e", "1 O of a peroxide on 3 cations at 2.19 Å, -0.73 e"]}, "cell_A": [[5.13, 0.0, 0.0], [0.84, 7.395, 0.0], [0.0, 0.0, 29.5]], "fractional_positions": {"O": "0.5854 0.1685 0.7619; 0.2965 0.5836 0.7395; 0.8415 0.1585 0.7382; 0.1775 0.4229 0.7261; 0.7572 0.6670 0.7186; 0.2033 0.9378 0.7172; 0.3216 0.8430 0.6765; 0.4701 0.1680 0.6750; 0.9090 0.3652 0.6587; 0.8456 0.8998 0.6545; 0.4360 0.5104 0.6504; 0.9531 0.6288 0.6006; 0.3331 0.0028 0.5990; 0.8657 0.1484 0.5912; 0.3530 0.3463 0.5647; 0.5048 0.6678 0.5636; 0.0029 0.8673 0.5328; 0.8995 0.3910 0.5286; 0.5358 0.0099 0.5212; 0.4027 0.5062 0.4788; 0.0389 0.1250 0.4714; 0.9355 0.6487 0.4672; 0.4337 0.8481 0.4363; 0.5851 0.1696 0.4354; 0.0727 0.3678 0.4088; 0.6052 0.5130 0.4010; 0.9851 0.8876 0.3995; 0.5021 0.0069 0.3496; 0.0923 0.6170 0.3455; 0.0291 0.1516 0.3413; 0.4679 0.3491 0.3249; 0.6161 0.6742 0.3236; 0.7346 0.5796 0.2828; 0.1806 0.8504 0.2814; 0.7603 0.0943 0.2738; 0.0962 0.3588 0.2619; 0.6414 0.9335 0.2605; 0.3520 0.3490 0.2381", "Zr": "0.6252 0.9424 0.7153; 0.5873 0.3940 0.7118; 0.0688 0.6202 0.6733; 0.1182 0.1020 0.6520; 0.6792 0.4241 0.5965; 0.7038 0.8824 0.5838; 0.1695 0.1340 0.5395; 0.1733 0.5926 0.5329; 0.7652 0.9233 0.4671; 0.7689 0.3818 0.4605; 0.2345 0.6336 0.4162; 0.2590 0.0920 0.4035; 0.8200 0.4146 0.3480; 0.8690 0.8970 0.3267; 0.3505 0.1232 0.2881; 0.3125 0.5751 0.2847"}}, "run_times": ["a crystal's r²SCAN+rVV10 relaxation in VASP, with steps from PET-MAD (12 atoms): 274 s on 16 vCPUs (AMD EPYC).", "a search of the faces with the learned potential PET-MAD, 5 runs (48 to 54 atoms): 86 to 300 s each on 16 vCPUs (AMD EPYC, Intel Xeon).", "a film's r²SCAN+rVV10 relaxation in VASP, with steps from PET-MAD, 5 runs (48 to 54 atoms): 337 to 653 s each on 16 vCPUs (AMD EPYC, Intel Xeon).", "relaxations with the learned potential PET-MAD, 5 runs (48 to 54 atoms): 19 to 54 s each on 8 vCPUs (AMD EPYC, Intel Xeon).", "a film's single points in VASP, in r²SCAN+rVV10, r²SCAN, PBEsol and the LDA, with Bader's charges by critic2, 2 runs (48 to 54 atoms): 750 to 1,017 s each on 16 vCPUs (AMD EPYC, Intel Xeon).", "a film's r²SCAN+rVV10 single point in VASP, as a triplet (54 atoms): 1,926 s on 16 vCPUs (AMD EPYC).", "a film's one-shot HSE06 single point in VASP, after one in r²SCAN+rVV10, 2 runs (48 to 54 atoms): 877 to 1,079 s each on 16 vCPUs (AMD EPYC).", "a crystal's single points in VASP, in r²SCAN+rVV10, r²SCAN, PBEsol and the LDA, with Bader's charges by critic2 (12 atoms): 224 s on 8 vCPUs (AMD EPYC).", "a crystal's one-shot HSE06 single point in VASP, after one in r²SCAN+rVV10, 2 runs (12 atoms): 176 to 197 s each on 8 vCPUs (AMD EPYC).", "a crystal's single points in VASP, in r²SCAN+rVV10, r²SCAN, PBEsol and the LDA, with Bader's charges by critic2 (12 atoms): 179 s on 16 vCPUs (AMD EPYC).", "a film's HSE06 single point in VASP, after one in r²SCAN+rVV10 (48 atoms): 4,345 s on 32 vCPUs (AMD EPYC).", "a crystal's HSE06 single point in VASP, after one in r²SCAN+rVV10 (12 atoms): 1,175 s on 32 vCPUs (AMD EPYC).", "a molecule's r²SCAN+rVV10 relaxation in VASP, with steps from PET-MAD, and its single points in the other functionals (2 atoms): 832 s on 16 vCPUs (AMD EPYC)."]}